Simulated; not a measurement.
{"formula": "Mg2Pd4AuBi", "space_group": "R-3m", "property": "Mössbauer parameters", "of": {"nucleus": "197Au"}, "method": {"name": "r²SCAN", "program": "dft", "known_error": "Those of linear gold(I) were 11 to 38% too small, and those of square-planar gold(III) up to 1.9 mm/s off, most of all where the measured one is near zero."}, "notes": ["Spin–orbit coupling is left out, which can move the gradients at and beside Au and Bi. In our tests it moved some heavy elements' by next to nothing, and Bi's in Bi₂Se₃ by over half."], "structure": {"cell": {"a": 4.553, "c": 22.81}, "sites": [["Mg", "6c", 0, 0, 0.2584], ["Pd", "6c", 0, 0, 0.1217], ["Pd", "6c", 0, 0, 0.3761], ["Au", "3a", 0, 0, 0], ["Bi", "3b", 0, 0, 0.5]], "relaxed_in": "r²SCAN", "starting_structure": "a calculated one from the Alexandria database"}, "values": {"sites": {"Au": {"isomer_shift_mm_per_s": null, "quadrupole_splitting_mm_per_s": -0.25, "Vzz_1e21_V_per_m2": -2.37, "asymmetry": 0, "Vzz_axis": "along c (towards a neighbouring Pd)"}}}, "ground_state": {"method": "r²SCAN", "program": "dft", "energy_above_hull_meV_per_atom": 62, "magnetic_order": "none"}, "notes_on_the_results": {"notes": ["The parameters are for atoms at rest. Velocities are for the γ ray of 77.3 keV. The splitting has the sign of eQVzz, for the ground level's tabulated quadrupole moment Q of +547 mb (Stone, IAEA, INDC(NDS)-0833, 2021).", "At Au the isomer shift comes out as +1.20 mm/s.", "By Löwdin's projections in the DFT code, Au's d orbitals hold 9.78 electrons, and dxy + dx²−y² − (dxz + dyz)/2 − dz² is 0.00, with z along the axis of Vzz. These counts move charge from anions to cations, so they compare only between sites with like neighbours, and to about 0.03 electron. A positive imbalance makes Vzz more positive, but uneven p orbitals, which aren't counted, often outweigh it.", "The isomer shift is against a source in Pt, from the density at the nucleus by a straight line that is fitted to the measured shifts of 12 sites. It misses those by nearly a fifth of their range, so the shift isn't given as a value."]}, "run_times": {"this_property": ["r²SCAN single point with electric field gradients (8 atoms, 2,916 k-points): 1.8 min on 4 vCPUs (Intel Xeon).", "r²SCAN single point with electric field gradients on a coarser k-mesh as a check (8 atoms, 1,372 k-points): 91 s on 4 vCPUs (Intel Xeon).", "r²SCAN single point (8 atoms, 864 k-points): 30 s on 4 vCPUs (AMD EPYC).", "Together these used 15 vCPU-minutes."]}}